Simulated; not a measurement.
{"formula": "K2Ag2SnS4", "space_group": "P2/c", "property": "relaxed structure and formation energy", "method": {"name": "r²SCAN+rVV10", "program": "dft"}, "notes": ["A learned potential took the relaxation's first steps, and DFT finished it. No distortion of lower symmetry was looked for, except any that an order of spins or orbitals brings, so the crystal may be unstable against one.", "The values with spin–orbit coupling rest on a further run, with no atom moved. All the others leave it out.", "The hull is built from a list of measured and predicted phases of these elements, in the same method. Most of those were relaxed by a learned potential and then loosely by DFT, which in a few left the potential's cell as it was.", "In our tests the cohesive energies of 22 transition metals missed by 0.4 eV per atom on average, and a compound carries its elements' errors in proportion.", "A label such as K1 counts that element's sites, in the structure's order.", "The formation energy is relative to bcc K, fcc Ag, grey Sn and orthorhombic S₈.", "Our list of phases has no other structure of this formula, so none was compared.", "r²SCAN+rVV10 puts Cu's and Ag's filled d levels too high, so such a compound's gap is typically 0.6 to 1.1 eV too narrow, and can close."], "structure": {"cell": {"a": 7.304, "b": 5.682, "c": 11.642, "beta": 113.11}, "sites": [["K", "2a", 0, 0, 0], ["K", "2e", 0, 0.4718, 0.25], ["Ag", "4g", 0.5006, 0.2488, 0.0423], ["Sn", "2f", 0.5, 0.7494, 0.25], ["S", "4g", 0.2668, 0.037, 0.8104], ["S", "4g", 0.2677, 0.4674, 0.5756]], "relaxed_in": "r²SCAN+rVV10", "before_relaxation": {"source": "a guess, made by putting other elements into another crystal's structure, and relaxing or resizing it with learned potentials", "space_group": "P2/c", "cell": {"a": 7.363, "b": 5.743, "c": 11.8, "beta": 113.36}, "sites": [["K", "2a", 0, 0, 0], ["K", "2e", 0, 0.4751, 0.25], ["Ag", "4g", 0.4974, 0.2477, 0.0401], ["Sn", "2f", 0.5, 0.7486, 0.25], ["S", "4g", 0.2723, 0.0367, 0.8117], ["S", "4g", 0.2717, 0.4671, 0.5765]]}}, "values": {"formation_energy_eV_per_atom": -0.784, "energy_above_hull_meV_per_atom": 0, "cohesive_energy_eV_per_atom": 3.45, "band_gap_eV": 1.77, "gap_is_direct": false, "least_direct_gap_eV": 1.84, "density_g_per_cm3": 4.04, "volume_Å3_per_atom": 24.69, "magnetic_order": "none", "formation_energy_with_spin_orbit_eV_per_atom": -0.782, "band_gap_with_spin_orbit_eV": 1.76, "least_direct_gap_with_spin_orbit_eV": 1.83, "dimensions_of_bonding": 3, "is_polar": false, "nearest_neighbours_Å": {"Sn–S": 2.41, "Ag–S": 2.48, "K–S": 3.21}, "neighbours": {"K1": "8 S at 3.21 to 3.52 Å [KS₈ cube]", "K2": "8 S at 3.32 to 3.52 Å [KS₈ cube]", "Ag": "4 S (2 at 2.48 to 2.49 and 2 at 2.83 to 2.85 Å, the nearest two 130° apart) and 2 Ag at 2.99 and 3.02 Å [AgS₄, with angles of 89 to 130°]", "Sn": "4 S at 2.41 Å [SnS₄ tetrahedron, angles 99 to 120°]", "S1": "1 Sn at 2.41 Å, 2 Ag at 2.49 and 2.83 Å and 4 K at 3.32 to 3.48 Å", "S2": "1 Sn at 2.41 Å, 2 Ag at 2.48 and 2.85 Å and 4 K (1 at 3.21, 1 at 3.34 and 2 at 3.52 Å)"}, "shortest_distances_of_other_pairs_Å": {"Ag–Sn": 3.4, "K–Ag": 3.72, "K–Sn": 3.94, "K–K": 3.96}, "lowest_mixture_of_other_formulas": [{"formula": "KAg5S3", "space_group": "P-62c", "share_of_atoms": 0.4, "formation_energy_eV_per_atom": -0.383, "structure_is_from": "the Materials Project"}, {"formula": "K2SnS3", "space_group": "P-1", "share_of_atoms": 0.4, "formation_energy_eV_per_atom": -1.102, "structure_is_from": "the Materials Project"}, {"formula": "K2Sn2S5", "space_group": "C2/c", "share_of_atoms": 0.2, "formation_energy_eV_per_atom": -0.933, "structure_is_from": "the Materials Project"}], "energy_above_that_mixture_meV_per_atom": -3}, "measured": ["Measured on K2Ag2SnS4 (orthorhombic): band gap 2.66 eV.", "Measured on K2Ag2SnS4 (orthorhombic): density 3.954 g/cm³ (calculated from X-ray cell)."], "notes_on_the_results": {"notes": ["Through its 4 S, Ag shares edges with 2 Ag and 1 Sn, and corners with 2 Sn. Through its 4 S, Sn shares edges with 2 Ag, and corners with 4 Ag. That count leaves out K.", "The relaxed crystal is itself among the listed phases, one built by analogy with a form of K₂Ag₂SnSe₄.", "No moments survive from a start with parallel spins.", "The band gap is indirect, from a point near k = (0.33, 0.33, −0.33) to Γ. The least direct gap lies at Γ. Here k is in the reciprocal axes of the conventional cell."], "on_the_method": {"known_error": "On compounds with a large volume per atom in our tests, it missed measured formation enthalpies by 0.06 eV per atom and volumes by 1.7% on average. Its competing phases and elements may have used any of our builds. Put on one zero, their energies agreed within 0.13 meV per atom in nine of ten, but about one magnetic run in fifty ended in another state."}}, "run_times": {"relaxation_and_ground_state": ["The learned potential PET-MAD, first guess at the structure, which DFT may not use (18 atoms): 10 s on 4 vCPUs (AMD EPYC).", "r²SCAN+rVV10 single point, 2 runs (18 atoms): 11 s (24 k-points, spin-polarised) and 17 s (96 k-points) on 16 vCPUs (Intel Xeon).", "r²SCAN+rVV10 single point (18 atoms, 18 k-points): 8 s on 4 vCPUs (Intel Xeon).", "r²SCAN+rVV10 relaxation (18 atoms, 24 k-points, 6 steps): 9 s on 16 vCPUs (AMD EPYC).", "r²SCAN+rVV10 single point with band energies, 2 runs (18 atoms, 24 k-points): 5 s (bands at 22 k-points) and 14 s (bands at 64 k-points) on 16 vCPUs.", "r²SCAN+rVV10+SOC single point with band energies (18 atoms, 18 k-points, bands at 13 k-points): 29 s on 16 vCPUs (AMD EPYC).", "Together these used 24 vCPU-minutes."]}}